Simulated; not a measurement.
{"material": "amorphous Ge₀.₉Hf₀.₁O₁.₂₂N₀.₅₂ on 4H-SiC", "family": "amorphous insulators on GaN and silicon carbide", "design": {"channel": "4H-SiC", "host": "Ge", "guest": "Hf", "share": 0.1, "nitrogen": 0.3}, "what": "one cell of amorphous Ge₀.₉Hf₀.₁O₁.₂₂N₀.₅₂", "formula": "Hf4Ge38N22O51", "method": "Quenched from the melt with the learned potential PET-MAD, which also gave the vibrations, and relaxed with its cell in r²SCAN (our DFT code). The gap with vibrations is from one snapshot, so its difference from the gap at rest is noisy. A gap is at Γ. It passes over one filled level for every 20 anions, and up to as many empty ones that are spread over fewer than ten atoms. The optical permittivity is from r²SCAN in VASP.", "check_against_measurements": {"summary": "Barriers for holes were compared with 18 photoemission values from three groups, mostly of simple oxides on GaN. A change of insulator within one group's values was 0.63 eV off, against 1.03 eV for predicting no change, but among the metal oxides alone it was hardly better than predicting no change. Barriers for electrons failed the same check (1.6 eV off, no better than no change), and oxynitrides, the interface's own dipole and the other properties are unchecked.", "properties": {"barrier for holes": {"bar": "missed, with an error in a change of 0.63 eV, where 0.5 was allowed and predicting no change gives 1.03", "least_change_taken_as_resolved": "0.65 eV"}}, "failed": {"barrier for electrons": "an error in a change of 1.63 eV, against a bar of 0.50 and 1.60 for predicting no change"}}, "caveats": ["By our own rule, a cell is partly crystallised if its cations' strongest Bragg peak is over half a perfect crystal's. Glassy ones have 0.15 to 0.4 of it, and some lie between.", "The hybrid's gaps of these glasses can miss those of real films by about 2 eV either way. Silica's is 9.9 eV against a measured 8.9 (Afanas'ev and Stesmans, 2000), and MgO's barriers on GaN are 2.3 eV for holes and 0.1 for electrons, against a measured 1.2 and 2.8 (Supardan and colleagues, 2019)."], "caution": "Some of these results are doubtful; see the notes after them.", "quench_ps": 14.7, "partly_crystallised": false, "density_g_cm3": 4.273, "optical_permittivity_zz": 3.214, "gap_ev": {"r2scan": 3.059, "hse06": 4.097, "dielectric_dependent_pbe0": 5.419, "dielectric_dependent_pbe0_with_vibrations": 5.088}, "cations": {"Ge": {"anions_around": 3.974, "median_bond_angstrom": 1.785}, "Hf": {"anions_around": 5.25, "median_bond_angstrom": 2.066}}, "largest_force_left_ev_angstrom": 0.048, "structure_from_learned_potential": {"lattice_angstrom": [[12.114, 0.0, 0.0], [0.0, 12.114, 0.0], [0.0, 0.0, 12.114]], "sites_fractional": [["O", 0.1151, 0.3381, 0.2082], ["O", 0.4839, 0.6329, 0.1438], ["O", 0.6745, 0.0386, 0.4019], ["N", 0.8472, 0.5684, 0.3544], ["Ge", 0.111, 0.535, 0.607], ["O", 0.6556, 0.0414, 0.0732], ["O", 0.1974, 0.7399, 0.3052], ["Ge", 0.0209, 0.8676, 0.9569], ["Ge", 0.5961, 0.1581, 0.3901], ["Ge", 0.3796, 0.0022, 0.3963], ["N", 0.1167, 0.6509, 0.7007], ["Ge", 0.9868, 0.6187, 0.0228], ["Ge", 0.6525, 0.3579, 0.8315], ["O", 0.3348, 0.7365, 0.5567], ["Ge", 0.6664, 0.9115, 0.136], ["O", 0.542, 0.8965, 0.2179], ["Ge", 0.4284, 0.537, 0.238], ["Ge", 0.0479, 0.3486, 0.0798], ["Ge", 0.4108, 0.3034, 0.9661], ["Ge", 0.0545, 0.7764, 0.6288], ["O", 0.9796, 0.6794, 0.1591], ["N", 0.2703, 0.2242, 0.5888], ["O", 0.0681, 0.9629, 0.8582], ["O", 0.8971, 0.1214, 0.373], ["Ge", 0.3283, 0.759, 0.9649], ["Ge", 0.7378, 0.5577, 0.8819], ["O", 0.4246, 0.0018, 0.0444], ["N", 0.7725, 0.412, 0.9148], ["O", 0.273, 0.0471, 0.7564], ["N", 0.5084, 0.3159, 0.8524], ["O", 0.2031, 0.408, 0.8494], ["Ge", 0.4068, 0.9206, 0.1614], ["O", 0.9128, 0.3544, 0.412], ["Hf", 0.4208, 0.6004, 0.5261], ["Hf", 0.8901, 0.9657, 0.3324], ["O", 0.2105, 0.5756, 0.4961], ["Ge", 0.8219, 0.8167, 0.5883], ["Ge", 0.164, 0.6896, 0.8376], ["N", 0.3156, 0.9903, 0.533], ["O", 0.8834, 0.5019, 0.1233], ["O", 0.6179, 0.5737, 0.9645], ["N", 0.8316, 0.8378, 0.4334], ["O", 0.0429, 0.9319, 0.3063], ["N", 0.074, 0.5338, 0.3258], ["Ge", 0.3882, 0.865, 0.5768], ["O", 0.4705, 0.7594, 0.9496], ["O", 0.1569, 0.8788, 0.6506], ["O", 0.7825, 0.6536, 0.5433], ["N", 0.0456, 0.7199, 0.9287], ["N", 0.9284, 0.8292, 0.6807], ["O", 0.632, 0.2147, 0.2642], ["Ge", 0.1822, 0.266, 0.8765], ["Ge", 0.5691, 0.3081, 0.1756], ["O", 0.1004, 0.2121, 0.7702], ["O", 0.8373, 0.6458, 0.9651], ["Hf", 0.6396, 0.8802, 0.4246], ["N", 0.6987, 0.7479, 0.8047], ["O", 0.4712, 0.8646, 0.696], ["N", 0.3128, 0.9636, 0.2696], ["O", 0.5522, 0.0821, 0.8741], ["Ge", 0.1866, 0.4377, 0.2856], ["Ge", 0.2266, 0.4883, 0.9699], ["O", 0.8314, 0.2189, 0.5783], ["Ge", 0.7745, 0.7856, 0.9357], ["O", 0.2846, 0.5219, 0.2158], ["O", 0.4549, 0.1246, 0.3841], ["N", 0.4925, 0.2297, 0.072], ["O", 0.26, 0.3626, 0.3849], ["N", 0.6742, 0.7897, 0.0503], ["N", 0.5598, 0.6499, 0.62], ["O", 0.313, 0.818, 0.1033], ["O", 0.613, 0.2602, 0.4911], ["O", 0.1119, 0.2475, 0.9999], ["Ge", 0.3321, 0.1001, 0.6342], ["Ge", 0.5362, 0.185, 0.7735], ["Ge", 0.6894, 0.5755, 0.6452], ["Ge", 0.9495, 0.5632, 0.2445], ["N", 0.6786, 0.8628, 0.5906], ["O", 0.315, 0.2124, 0.9031], ["Ge", 0.9254, 0.2211, 0.4694], ["Ge", 0.5952, 0.7857, 0.6894], ["O", 0.9678, 0.5252, 0.5758], ["Ge", 0.7093, 0.2902, 0.5934], ["O", 0.0482, 0.7342, 0.4861], ["Ge", 0.2842, 0.363, 0.529], ["O", 0.3404, 0.4143, 0.0294], ["N", 0.2677, 0.6226, 0.928], ["O", 0.8751, 0.8838, 0.9662], ["Ge", 0.5627, 0.6859, 0.0344], ["Hf", 0.165, 0.874, 0.2209], ["O", 0.047, 0.1853, 0.5359], ["Ge", 0.1338, 0.656, 0.3994], ["O", 0.6548, 0.7318, 0.3483], ["N", 0.6715, 0.2465, 0.7307], ["O", 0.4861, 0.4042, 0.2417], ["O", 0.0874, 0.8974, 0.0804], ["O", 0.4731, 0.127, 0.6593], ["O", 0.7799, 0.9232, 0.2217], ["O", 0.6424, 0.4793, 0.7538], ["Ge", 0.188, 0.9336, 0.7813], ["O", 0.396, 0.4444, 0.5662], ["O", 0.7489, 0.4429, 0.5646], ["O", 0.6834, 0.3846, 0.1324], ["Ge", 0.7829, 0.6951, 0.3989], ["Ge", 0.1286, 0.2525, 0.6342], ["Ge", 0.8062, 0.3892, 0.0623], ["N", 0.1573, 0.3972, 0.6077], ["N", 0.7622, 0.6487, 0.7624], ["O", 0.4732, 0.8876, 0.4466], ["Ge", 0.8755, 0.4787, 0.4771], ["O", 0.912, 0.2931, 0.0827], ["N", 0.2513, 0.8164, 0.8495], ["N", 0.0808, 0.4913, 0.0287], ["O", 0.4456, 0.5936, 0.3691], ["Ge", 0.5334, 0.0936, 0.0171]]}, "structure_after_r2scan": {"lattice_angstrom": [[12.117, -0.342, -0.226], [-0.342, 12.214, 0.191], [-0.226, 0.191, 12.091]], "sites_fractional": [["O", 0.1192, 0.3226, 0.228], ["O", 0.4735, 0.6512, 0.1509], ["O", 0.6704, 0.0404, 0.3823], ["N", 0.8539, 0.5555, 0.3645], ["Ge", 0.1105, 0.5246, 0.6197], ["O", 0.6604, 0.0601, 0.0904], ["O", 0.2012, 0.7332, 0.3072], ["Ge", 0.0128, 0.8472, 0.949], ["Ge", 0.6039, 0.1629, 0.3719], ["Ge", 0.3845, 0.0131, 0.3831], ["N", 0.1151, 0.6437, 0.7044], ["Ge", 0.982, 0.5832, 0.0225], ["Ge", 0.6523, 0.38, 0.7965], ["O", 0.3262, 0.7524, 0.5403], ["Ge", 0.6594, 0.9234, 0.1363], ["O", 0.5379, 0.8953, 0.2178], ["Ge", 0.4353, 0.5384, 0.2402], ["Ge", 0.0469, 0.3464, 0.0976], ["Ge", 0.4283, 0.3219, 0.9587], ["Ge", 0.0515, 0.7613, 0.6239], ["O", 0.9664, 0.6463, 0.1567], ["N", 0.2641, 0.2249, 0.6016], ["O", 0.0598, 0.9452, 0.8479], ["O", 0.9294, 0.0965, 0.3892], ["Ge", 0.3209, 0.764, 0.9645], ["Ge", 0.7141, 0.5788, 0.8989], ["O", 0.4301, 0.0227, 0.0521], ["N", 0.7581, 0.4423, 0.8888], ["O", 0.266, 0.0411, 0.7491], ["N", 0.512, 0.327, 0.8355], ["O", 0.2031, 0.4094, 0.8677], ["Ge", 0.4039, 0.9297, 0.1595], ["O", 0.943, 0.3336, 0.4287], ["Hf", 0.4012, 0.6097, 0.5257], ["Hf", 0.9008, 0.9517, 0.3324], ["O", 0.214, 0.5766, 0.5137], ["Ge", 0.8208, 0.821, 0.5847], ["Ge", 0.1513, 0.6803, 0.8456], ["N", 0.3248, 0.0034, 0.52], ["O", 0.9256, 0.4178, 0.1845], ["O", 0.5871, 0.5859, 0.9673], ["N", 0.8363, 0.8244, 0.4316], ["O", 0.0434, 0.9133, 0.2921], ["N", 0.0855, 0.5259, 0.3368], ["Ge", 0.3912, 0.877, 0.5612], ["O", 0.4617, 0.7761, 0.9504], ["O", 0.1489, 0.8742, 0.6409], ["O", 0.7632, 0.6376, 0.5477], ["N", 0.0284, 0.6987, 0.9269], ["N", 0.9268, 0.8023, 0.6797], ["O", 0.6583, 0.247, 0.266], ["Ge", 0.1864, 0.2682, 0.9047], ["Ge", 0.6017, 0.3383, 0.167], ["O", 0.1076, 0.2071, 0.7972], ["O", 0.8027, 0.6692, 0.9764], ["Hf", 0.6432, 0.8779, 0.3981], ["N", 0.6826, 0.7714, 0.8003], ["O", 0.4717, 0.8877, 0.6845], ["N", 0.3095, 0.9612, 0.2638], ["O", 0.5582, 0.097, 0.8848], ["Ge", 0.1894, 0.4313, 0.2943], ["Ge", 0.2374, 0.4881, 0.9881], ["O", 0.8035, 0.1733, 0.5509], ["Ge", 0.7584, 0.8014, 0.9353], ["O", 0.2936, 0.5019, 0.212], ["O", 0.4636, 0.1271, 0.3371], ["N", 0.5175, 0.2552, 0.067], ["O", 0.2677, 0.3703, 0.402], ["N", 0.6602, 0.8117, 0.0454], ["N", 0.537, 0.6784, 0.6157], ["O", 0.3106, 0.8259, 0.0989], ["O", 0.596, 0.2387, 0.4908], ["O", 0.1282, 0.2486, 0.0318], ["Ge", 0.3298, 0.1014, 0.6318], ["Ge", 0.5402, 0.193, 0.7757], ["Ge", 0.6585, 0.602, 0.6452], ["Ge", 0.9555, 0.5381, 0.2565], ["N", 0.6825, 0.8683, 0.5739], ["O", 0.3228, 0.2235, 0.9176], ["Ge", 0.9274, 0.1991, 0.4847], ["Ge", 0.5898, 0.8099, 0.6792], ["O", 0.9702, 0.5173, 0.5773], ["Ge", 0.7088, 0.2692, 0.5821], ["O", 0.0503, 0.7256, 0.4814], ["Ge", 0.2825, 0.3661, 0.5469], ["O", 0.3703, 0.4326, 0.022], ["N", 0.2621, 0.6258, 0.9365], ["O", 0.8746, 0.8881, 0.959], ["Ge", 0.5499, 0.6995, 0.0375], ["Hf", 0.1664, 0.8616, 0.2144], ["O", 0.0281, 0.1707, 0.5861], ["Ge", 0.1385, 0.6495, 0.4064], ["O", 0.6576, 0.7203, 0.3454], ["N", 0.6741, 0.2522, 0.7258], ["O", 0.5226, 0.4298, 0.2356], ["O", 0.0869, 0.8751, 0.0714], ["O", 0.4694, 0.1281, 0.6675], ["O", 0.7634, 0.9171, 0.2394], ["O", 0.6252, 0.4672, 0.68], ["Ge", 0.1784, 0.9261, 0.7735], ["O", 0.3901, 0.4573, 0.5861], ["O", 0.7658, 0.4009, 0.5448], ["O", 0.7121, 0.4146, 0.11], ["Ge", 0.7816, 0.6759, 0.4039], ["Ge", 0.1292, 0.2466, 0.66], ["Ge", 0.8375, 0.4196, 0.0352], ["N", 0.1571, 0.3909, 0.6234], ["N", 0.7178, 0.6622, 0.7721], ["O", 0.4792, 0.9006, 0.4371], ["Ge", 0.8835, 0.4516, 0.478], ["O", 0.9198, 0.3057, 0.0211], ["N", 0.2366, 0.8128, 0.8495], ["N", 0.1017, 0.4859, 0.0527], ["O", 0.4384, 0.5896, 0.3738], ["Ge", 0.5428, 0.1167, 0.0258]]}, "notes_on_the_results": {"known_limit": "Against 12 measured cases on GaN and SiC, ten of this method's conduction edges were within about 0.8 eV, as often high as low. MgO's was about 3 eV too low, and that of an oxide of Al and Ti 1.5 eV too high. So a change in the barrier for electrons between insulators was no better than predicting none. "}, "run_times": ["r²SCAN and HSE06 on the channel's crystal in our DFT code (8 atoms): 8 s on 16 vCPUs (Intel Xeon).", "melt, quench and vibrations of the glass with PET-MAD, 6 runs (115 atoms): 2,182 to 2,386 s each on 4 vCPUs (AMD EPYC).", "r²SCAN relaxation of the glass in our DFT code, 6 runs (115 atoms): 84 to 651 s each on 16 vCPUs (AMD EPYC, Intel Xeon).", "levels of the glass in our DFT code, once with HSE06 and twice with dielectric-dependent PBE0, 6 runs (115 atoms): 529 to 920 s each on 16 vCPUs (AMD EPYC, Intel Xeon).", "melt and quench of the insulator on the channel with PET-MAD, 10 runs (288 atoms): 850 to 1,805 s each on 16 vCPUs (AMD EPYC, Intel Xeon).", "r²SCAN relaxation of the stack in our DFT code, 10 runs (384 atoms): 177 to 505 s each on 16 vCPUs (AMD EPYC)."]}